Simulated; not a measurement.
{"formula": "Sr2PbSnSe4", "space_group": "P2/m", "property": "electric field gradients and quadrupole couplings", "method": {"name": "r²SCAN+rVV10", "program": "dft", "known_error": "In our tests on 74 crystals, 83 quadrupole couplings of various elements lay typically 10% from the measured ones, and within 25% four times in five, though small ones can be far off."}, "notes": ["The gradients are for atoms at rest. Vzz is the tensor's principal value of largest size. A coupling is the size of eQVzz/h, for the isotope's tabulated quadrupole moment Q (Stone, IAEA, INDC(NDS)-0833, 2021). A site's number counts its element's sites in the structure's order.", "Spin–orbit coupling is left out, which can move the gradients at and beside Pb and Sn. In our tests it moved some heavy elements' by next to nothing, and Bi's in Bi₂Se₃ by over half.", "We haven't compared a gradient at Pb with measurement, so the known error doesn't cover it.", "The remaining notes are on the crystal's structure and ground state.", "Without spin–orbit coupling, the gap in r²SCAN+rVV10 of a compound of Pb, Bi or Po can be far wider than the real one, as it is in PbTe and Bi₂Te₃.", "With spin–orbit coupling a gap in r²SCAN+rVV10 is usually too narrow, so it needn't be nearer the real one than the gap without."], "caution": "Some of these results are doubtful; see the notes after them.", "structure": {"cell": {"a": 7.553, "b": 4.362, "c": 7.586, "beta": 109.39}, "sites": [["Sr", "1a", 0, 0, 0], ["Sr", "1e", 0.5, 0.5, 0], ["Pb", "1f", 0, 0.5, 0.5], ["Sn", "1g", 0.5, 0, 0.5], ["Se", "2m", 0.2522, 0, 0.7483], ["Se", "2n", 0.2539, 0.5, 0.2535]], "relaxed_in": "r²SCAN+rVV10", "starting_structure": "a calculated one from the Alexandria database"}, "values": {"sites": {"Sr1": {"Vzz_1e21_V_per_m2": -0.22, "asymmetry": 0.83, "Vzz_axis": "at 45° to its shortest bond (to Se)", "isotope": "87Sr", "quadrupole_coupling_size_MHz": 1.61, "highest_NQR_line_MHz": 0.252}, "Sr2": {"Vzz_1e21_V_per_m2": -0.34, "asymmetry": 0.79, "Vzz_axis": "at 45° to its shortest bond (to Se)", "isotope": "87Sr", "quadrupole_coupling_size_MHz": 2.5, "highest_NQR_line_MHz": 0.394}, "Pb": {"Vzz_1e21_V_per_m2": 0.61, "asymmetry": 0.13}, "Sn": {"Vzz_1e21_V_per_m2": 0.41, "asymmetry": 0.13}, "Se1": {"Vzz_1e21_V_per_m2": 1.82, "asymmetry": 0.42}, "Se2": {"Vzz_1e21_V_per_m2": -1.76, "asymmetry": 0.54}}}, "ground_state": {"method": "r²SCAN+rVV10", "program": "dft", "energy_above_hull_meV_per_atom": 50, "magnetic_order": "none"}, "notes_on_the_results": {"notes": ["Where the asymmetry is near 1, Vzz's sign and axis say little."]}, "run_times": {"this_property": ["r²SCAN+rVV10 single point with electric field gradients (8 atoms, 168 k-points): 35 s on 4 vCPUs (Intel Xeon)."]}}